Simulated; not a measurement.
{"formula": "Cr(OH)F", "space_group": "P2_12_12_1", "property": "relaxed structure and formation energy", "method": {"name": "r²SCAN+U (U = 1 eV on Cr)", "program": "dft", "known_error": "On oxides and halides with a U in our tests, it missed measured formation enthalpies by 0.03 eV per atom and volumes by 1% on average. Its competing phases and elements may have used any of our builds. Put on one zero, their energies agreed within 0.13 meV per atom in nine of ten, but about one magnetic run in fifty ended in another state."}, "notes": ["A learned potential took the relaxation's first steps, and DFT finished it. No distortion of lower symmetry was looked for, except any that an order of spins or orbitals brings, so the crystal may be unstable against one.", "The hull is built from a list of measured and predicted phases of these elements, in the same method. Most of those were relaxed by a learned potential and then loosely by DFT, which in a few left the potential's cell as it was.", "The energies of the metals with a U, and of O₂, F₂ and Cl₂, each have a shift that is fitted to measured formation enthalpies.", "In our tests on fluorides of Cr and Co, the method favoured the metal's higher valence by about 0.2 eV per metal atom, which bears on the energy above the hull.", "The formation energy leaves out zero-point energy, which matters with so much hydrogen.", "The formation energy is relative to Cr's fitted energy, O₂'s fitted energy, H₂ molecules and F₂'s fitted energy.", "Our list of phases has no other structure of this formula, so none was compared.", "In our tests on oxides, the gap in r²SCAN with a U missed measured ones by 0.5 eV on average, and was about as often too wide as too narrow.", "r²SCAN+U can choose the wrong magnetic order, or give one to a crystal that really has none."], "caution": "Some of these results are doubtful; see the notes after them.", "structure": {"cell": {"a": 4.7, "b": 5.176, "c": 6.37}, "sites": [["Cr", "4a", 0.2264, 0.0245, 0.1258], ["O", "4a", 0.0007, 0.3704, 0.1212], ["H", "4a", 0.1591, 0.4931, 0.1078], ["F", "4a", 0.0631, 0.3059, 0.6284]], "relaxed_in": "r²SCAN+U (U = 1 eV on Cr)", "before_relaxation": {"source": "a calculated one from the Open Quantum Materials Database", "space_group": "P2_12_12_1", "cell": {"a": 4.6, "b": 5.168, "c": 6.484}, "sites": [["Cr", "4a", 0.2284, 0.021, 0.1264], ["O", "4a", 0.0002, 0.3711, 0.1206], ["H", "4a", 0.168, 0.4926, 0.1106], ["F", "4a", 0.0541, 0.3204, 0.6263]]}}, "values": {"formation_energy_eV_per_atom": -1.895, "energy_above_hull_meV_per_atom": 109, "band_gap_eV": 2.11, "gap_is_direct": false, "least_direct_gap_eV": 2.14, "density_g_per_cm3": 3.77, "volume_Å3_per_atom": 9.68, "magnetic_order": "antiferromagnetic", "kind_of_order_is_decided_in_this_method": true, "net_moment_μB_per_formula_unit": 0.0, "dimensions_of_bonding": 3, "is_polar": false, "nearest_neighbours_Å": {"O–H": 0.98, "H–F": 1.67, "Cr–F": 1.98}, "neighbours": {"Cr": "3 F (1 at 1.98, 1 at 2.39 and 1 at 2.40 Å) and 3 O (1 at 2.08, 1 at 2.09 and 1 at 2.11 Å) [CrF₃O₃ octahedron, uneven bonds, angles 83 to 96°]", "O": "1 H at 0.98 Å and 3 Cr (1 at 2.08, 1 at 2.09 and 1 at 2.11 Å)", "H": "1 O at 0.98 Å, facing 1 F at 1.67 Å (O–H···F 170°)", "F": "1 H at 1.67 Å (bonded to another atom) and 3 Cr (1 at 1.98, 1 at 2.39 and 1 at 2.40 Å)"}, "shortest_distances_of_other_pairs_Å": {"Cr–Cr": 3.2}, "lowest_mixture_of_other_formulas": [{"formula": "Cr2O3", "space_group": "R-3c", "share_of_atoms": 0.417, "formation_energy_eV_per_atom": -2.375, "structure_is_from": "the Materials Project"}, {"formula": "CrF3", "space_group": "R-3c", "share_of_atoms": 0.333, "formation_energy_eV_per_atom": -3.044, "structure_is_from": "the Materials Project"}, {"formula": "H2", "share_of_atoms": 0.25}], "energy_above_that_mixture_meV_per_atom": 109}, "notes_on_the_results": {"notes": ["Through its 3 O and 3 F, Cr shares edges with 2 Cr, and corners with 8 Cr (Cr–O/F–Cr 123 to 133°).", "Occupations of the d shells' natural orbitals, out of 1 for each spin, with U = 1 eV on Cr: Cr, majority 0.99 × 3, 0.96, 0.21 and minority 0.15, 0.07, 0.04 × 2, 0.03.", "The electrons with a U may settle in several states, and this is the lowest that a search found in this cell.", "The band gap is indirect, from the zone-boundary point k = (0.5, 0, 0) to Γ. The least direct gap lies at a point near k = (0.19, 0.03, 0.15). Here k is in the reciprocal axes of the conventional cell."]}, "run_times": {"relaxation_and_ground_state": ["The learned potential PET-OMat, first guess at the structure, which DFT may not use (16 atoms): 17 s on 4 vCPUs (AMD EPYC).", "r²SCAN+U single point, 19 runs (spin-polarised): from 10 s (16 atoms, 54 k-points, light settings) to 42 s (32 atoms, 24 k-points, light settings) on 4 vCPUs (Intel Xeon), summing to 6.6 min.", "r²SCAN+U single point, 6 runs (spin-polarised): from 7 s (32 atoms, 3×3×3 k-mesh, light settings) to 36 s (32 atoms, 120 k-points) on 16 vCPUs, summing to 1.8 min.", "r²SCAN+U search for the lowest filling of the orbitals, 2 runs (16 atoms, spin-polarised, light settings): 20 s (24 k-points) and 25 s (3×3×3 k-mesh) on 4 vCPUs (Intel Xeon).", "r²SCAN+U relaxation, 3 runs (spin-polarised): from 11 s (16 atoms, 72 k-points, 6 steps) to 18 s (32 atoms, 36 k-points, 7 steps) on 16 vCPUs (AMD EPYC), summing to 41 s.", "r²SCAN+U single point with band energies, 3 runs (16 atoms, 240 k-points, spin-polarised): from 10 s (bands at 15 k-points) to 32 s (bands at 124 k-points) on 16 vCPUs, summing to 53 s.", "Together these used 85 vCPU-minutes."]}}